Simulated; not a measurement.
{"formula": "Nb2NiSeS4", "space_group": "Cmcm", "property": "Bader charges", "method": {"name": "r²SCAN+rVV10, with Bader's analysis of the density", "program": "our DFT code", "known_error": "In our tests on over 100 crystals, our DFT code's and VASP's mean charges of an element differed by 0.01 e in the median, and by about 0.3 e at most, in perchlorates, where our DFT code's match a calculation with all the electrons."}, "notes": ["Sites are numbered by element in the order of the structure's list, and are given only where an element's atoms differ by 0.05 e or more.", "A Bader charge is not an oxidation state: in a salt it's usually smaller, and in an alloy it also counts how the atoms share the space.", "Our own script averages the atoms' charges, and gives any maximum of the density on a bond between two like atoms of a non-metal or metalloid to those atoms.", "Electrons between the atoms, as in an electride, count as an atom's unless the density has a maximum there."], "values": {"mean_charges_e": {"Ni": 0.2, "Nb": 1.87, "Se": -0.58, "S": -0.84}, "charges_of_unlike_sites_e": {"S1": -0.76, "S2": -0.92}, "mean_basin_volumes_Å3": {"Ni": 11.7, "Nb": 12.0, "Se": 25.8, "S": 24.8}}, "structure": {"cell": {"a": 3.419, "b": 12.283, "c": 15.307}, "sites": [["Ni", "4c", 0, 0.2081, 0.25], ["Nb", "8f", 0, 0.2723, 0.6066], ["Se", "4c", 0, 0.8395, 0.25], ["S", "8f", 0, 0.0935, 0.1404], ["S", "8f", 0, 0.3557, 0.0456]], "relaxed_in": "r²SCAN+rVV10", "starting_structure": "a calculated one, made by putting other elements into a structure from the Materials Project or the Crystallography Open Database and relaxing it with the learned potential PET-OMat"}, "ground_state": {"method": "r²SCAN+rVV10", "program": "our DFT code", "energy_above_hull_meV_per_atom": 65, "magnetic_order": "none"}, "run_times": {"this_property": ["Our DFT code, r²SCAN+rVV10 single point with Bader charges (16 atoms, 324 k-points): 27 s on 16 vCPUs (AMD EPYC)."]}}